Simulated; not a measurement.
{"formula": "NaCa2PaSe4", "space_group": "P2/m", "property": "band gap", "method": {"name": "HSE06, without phonons or spin–orbit coupling", "program": "dft", "known_error": "In our tests HSE06 left no gap in two magnets that are measured to have one of about 1 eV or more."}, "notes": ["The calculation keeps the crystal's symmetry, so it could miss a gap that needs orbitals or charges to order, or atoms to pair.", "The remaining notes are on the crystal's structure and ground state.", "Few compounds of Pa have been made, so a missing competing phase is likelier than usual.", "A partly filled 5f shell has several states in r²SCAN, and a calculation can end in one that is up to 0.1 eV per atom above the lowest, with another gap and another ranking of the magnetic orders.", "r²SCAN puts the filled 5f levels of protactinium too high and the empty ones too low, which can close a gap.", "r²SCAN+rVV10 can give a metal moments that are too large, or that the real one lacks, and can choose the wrong order."], "caution": "The crystal's structure or ground state is in some doubt; see the notes after the results.", "structure": {"cell": {"a": 7.244, "b": 4.124, "c": 7.249, "beta": 108.57}, "sites": [["Na", "1a", 0, 0, 0], ["Ca", "1e", 0.5, 0.5, 0], ["Ca", "1g", 0.5, 0, 0.5], ["Pa", "1f", 0, 0.5, 0.5], ["Se", "2m", 0.2508, 0, 0.7495], ["Se", "2n", 0.2514, 0.5, 0.2576]], "relaxed_in": "r²SCAN+rVV10", "starting_structure": "a calculated one from the Alexandria database"}, "values": {"band_gap_eV": 0.0}, "ground_state": {"method": "r²SCAN+rVV10", "program": "dft", "energy_above_hull_meV_per_atom": 45, "band_gap_eV": 0.0, "band_gap_with_spin_orbit_eV": 0.0, "magnetic_order": "antiferromagnetic"}, "notes_on_the_results": {"notes": ["The bands touch, cross or nearly do, so any gap is under 0.05 eV.", "The band edges aren't followed once the gap has closed, so how far the bands overlap or have crossed is unknown.", "The remaining notes are on the crystal's structure and ground state.", "The ground state's moments on protactinium are the spins alone, without the orbital moments that spin–orbit coupling brings. The real moments on protactinium, and their order, may be quite different, or they may vanish.", "The ground state's bands, in r²SCAN+rVV10, touch or overlap only slightly, and that functional can close a real gap."]}, "run_times": {"this_property": ["HSE06 single point with band energies, 4 runs (16 atoms, 40 k-points, bands at 5 k-points, spin-polarised): 9.0 to 48 min each on 32 vCPUs, summing to 87 min.", "PBEsol+U single point, 4 runs (16 atoms, 6 k-points, spin-polarised): 6 s to 1.9 min each on 4 vCPUs (AMD EPYC), summing to 2.5 min.", "PBEsol+U search for the lowest filling of the orbitals (16 atoms, 6 k-points, spin-polarised, light settings): 4.2 min on 4 vCPUs (AMD EPYC).", "Together these used 47 vCPU-hours."]}}